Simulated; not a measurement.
{"formula": "CuSnF6", "space_group": "C2/c", "property": "magnetic ordering temperature, exchange couplings and magnons", "method": {"name": "r²SCAN+U (U = 3 eV on Cu) fit to collinear orders' energies, with a classical Monte Carlo", "program": "The DFT code and UppASD 6.0.2", "known_error": "Our tests had too few crystals with such spins to give its error."}, "notes": ["The couplings are from the energies of collinear orders, with the relaxed crystal held. 15 runs were made, in cells of up to 32 atoms. The k-meshes have 24 to 48 points.", "The Curie–Weiss temperature is much rougher than an ordering temperature, and can have the wrong sign where couplings compete.", "With the same couplings, quantum spins S would have mean-field and Curie–Weiss temperatures (S + 1)/S times as large as these classical ones.", "With a U the couplings and magnons may still be too strong. Classical spins order too low, which can hide that in the temperature.", "The values leave out spin–orbit coupling.", "The remaining notes are on the crystal's structure and ground state.", "In our tests on five chlorides and bromides, the gap in r²SCAN with a U was up to 1.5 eV too narrow. We have tested no fluoride, whose gap may be several eV too narrow.", "r²SCAN+U can choose the wrong magnetic order, or give one to a crystal that really has none.", "With a U, an order of the d orbitals can distort a crystal far more than it really does."], "caution": "The crystal's structure or ground state is in some doubt; see the notes after the results.", "values": {"neel_temperature_K": null}, "structure": {"cell": {"a": 4.976, "b": 8.679, "c": 9.46, "beta": 92.88}, "sites": [["Cu", "4e", 0, 0.339, 0.25], ["Sn", "4a", 0, 0, 0], ["F", "8f", 0.1496, 0.1644, 0.1223], ["F", "8f", 0.1882, 0.1573, 0.6254], ["F", "8f", 0.188, 0.4895, 0.119]], "relaxed_in": "r²SCAN+U (U = 3 eV on Cu)", "starting_structure": "a calculated one from the Alexandria database"}, "ground_state": {"method": "r²SCAN+U", "program": "dft", "energy_above_hull_meV_per_atom": 7, "magnetic_order": "antiferromagnetic"}, "notes_on_the_results": {"notes": ["Without a U, this fit gave KCuF₃ five times its measured temperature, so with spins on Cu none of the figures below is given as a value.", "They are fitted to E = −Σ J e·e over pairs of unit vectors, so a positive J favours parallel spins. There are 6 couplings, out to 7.3 Å, which take in those of longer bonds. The fit misses the energies by 0.00 meV per spin, where those energies span 0.55 meV per spin. The spins are Cu 1.0 μB, by the orders' net moments.", "The chief couplings in meV, each with the first atom's number of such neighbours and how their spins lie: Cu–Cu −0.05 (2 at 4.98 Å, parallel), +0.03 (4 at 5.00 Å, parallel), −0.08 (2 at 5.46 Å, opposed), −0.13 (2 at 5.49 Å, opposed), −0.06 (2 at 5.67 Å, opposed), −0.01 (2 at 7.25 Å, opposed).", "All of one atom's couplings add up to: Cu +0.58 meV. In such a sum each counts as positive where it favours this order. In the model, parallel spins lie 0.55 meV per spin above this order, with the structure held.", "In the model this order is stable against every small turn, so no spiral, canting or other order lies lower.", "In a classical Monte Carlo (UppASD) it orders at 1.5 K, against 2.2 K in mean field. The Curie–Weiss temperature is −2.0 K for these classical spins.", "Magnons, by UppASD's linear spin-wave theory without anisotropy: their band is 1.6 meV wide, and long waves travel at 0.79 km/s in the fastest direction and 0.11 in the slowest.", "The remaining notes are on the crystal's structure and ground state.", "The crystal's relaxation began in space group P-31c with 16 atoms in the primitive cell, and didn't keep that symmetry.", "The crystal lies 7 meV per atom above another structure of this formula, one from the Materials Project in space group P-1."]}, "run_times": {"this_property": ["r²SCAN+U single point, 2 runs (16 atoms, 48 k-points, spin-polarised): 17 to 41 s each on 4 vCPUs (AMD EPYC).", "r²SCAN+U single point, 13 runs (32 atoms, spin-polarised): from 10 s (24 k-points) to 18 s (36 k-points) on 16 vCPUs (AMD EPYC), summing to 3.1 min.", "UppASD, classical Heisenberg Monte Carlo temperature scan with the model's ground state and spin waves (2 spins and 14 couplings per cell, supercells of some thousands of spins): 17 s on 16 vCPUs (AMD EPYC).", "Together these used 57 vCPU-minutes."]}}